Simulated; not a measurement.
{"formula": "RbGa3Br8", "space_group": "C2/m", "property": "spin–orbit splittings at the band edges", "method": {"name": "r²SCAN with spin–orbit coupling", "program": "dft", "known_error": "In our tests on 11 semiconductors with no atom heavier than tellurium, r²SCAN's split-off energies were typically 5% under the measured ones (in Carrier and Wei, arXiv:cond-mat/0403409), while its gaps are usually too narrow, and its spin splittings have had only one test against measurement (Sakano et al., arXiv:1205.3005)."}, "notes": ["The bands, and so the gap, were made self-consistent with spin–orbit coupling, with no atom moved.", "The crystal has an inversion, which with time reversal keeps every level twofold, so no band's spins are split.", "Coordinates of k are in the reciprocal axes of the conventional cell.", "The remaining notes are on the crystal's structure and ground state.", "The gap of a halide in r²SCAN+rVV10 is typically 25 to 35% too narrow, by our tests."], "values": {"r²SCAN_gap_without_the_coupling_eV": 3.47, "r²SCAN_gap_with_the_coupling_eV": 3.45, "valence_top_at": "near k = (0.01, 0.26, 0.49)", "conduction_bottom_at": "near k = (0.13, 0, 0.4)", "valence_spin_splitting_meV": 0, "valence_spin_splitting_coefficient_α_eV_Å": 0, "conduction_spin_splitting_meV": 0, "conduction_spin_splitting_coefficient_α_eV_Å": 0}, "structure": {"cell": {"a": 10.586, "b": 7.571, "c": 10.539, "beta": 94.78}, "sites": [["Rb", "2a", 0, 0, 0], ["Ga", "2c", 0, 0, 0.5], ["Ga", "4i", 0.4247, 0, 0.7362], ["Br", "4i", 0.2972, 0, 0.5457], ["Br", "4i", 0.3248, 0, 0.9257], ["Br", "8j", 0.0569, 0.2506, 0.738]], "relaxed_in": "r²SCAN+rVV10", "starting_structure": "a calculated one from the Alexandria database"}, "ground_state": {"method": "r²SCAN+rVV10", "program": "dft", "energy_above_hull_meV_per_atom": 48, "magnetic_order": "none"}, "notes_on_the_results": {"notes": ["Without the coupling, neither edge is a threefold level that lies clear of the other bands, so no split-off energy is given."]}, "run_times": {"this_property": ["r²SCAN single point, 2 runs (12 atoms): 12 s (30 k-points) and 19 s (96 k-points) on 4 vCPUs (Intel Xeon).", "r²SCAN single point with band energies (12 atoms, 30 k-points, bands at 44 k-points): 8 s on 16 vCPUs (AMD EPYC).", "r²SCAN single point with band energies (12 atoms, 30 k-points, bands at 34 k-points): 10 s on 4 vCPUs (AMD EPYC).", "r²SCAN+SOC single point with band energies (12 atoms, 30 k-points, with a search for the band edges over many further k-points): 15 s on 16 vCPUs (AMD EPYC).", "Together these used 8.9 vCPU-minutes."]}}